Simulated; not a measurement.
{"formula": "Ag2MnCr2S6", "space_group": "C2/m", "property": "magnetic ground state among collinear orders", "method": {"name": "r²SCAN", "program": "dft", "known_error": "On insulators without a U in our tests, it told rightly whether a magnet has a net moment or is an antiferromagnet in 124 of 135, missed measured ordered moments by 0.4 μB on average, and gave an order to 9 of 22 that really have none. Its competing phases and elements may have used one too. Put on one zero, their energies agreed within 0.13 meV per atom in nine of ten, but about one magnetic run in fifty ended in another state."}, "notes": ["The moments are spins alone, and a site's is that within a sphere whose radius is about 0.4 of its atom's shortest bond.", "A label such as S1 counts that element's sites, in the structure's order."], "caution": "Some of these results are doubtful; see the notes after them.", "values": {"magnetic_order": "antiferromagnetic", "kind_of_order_is_decided_in_this_method": true, "net_moment_μB_per_formula_unit": 0.0, "site_moments_μB": {"Mn": [3.11, -3.11], "Cr": [2.72, -2.72], "S1": [0.07, -0.07], "S2": [0.07, -0.07]}, "list_of_orders": [{"order": "the ground state's order (spins opposed in none of the Cr–Cr pairs at 3.36 Å, none of the Cr–Mn pairs at 3.53 Å and all of the Mn–Mn pairs at 7.24 Å)", "energy_meV_per_magnetic_atom": -1.5}, {"order": "parallel spins", "energy_meV_per_magnetic_atom": 0}, {"order": "spins opposed in half of the Cr–Cr pairs at 3.36 Å, half of the Cr–Mn pairs at 3.53 Å and none of the Mn–Mn pairs at 7.24 Å", "energy_meV_per_magnetic_atom": 7.3}, {"order": "spins opposed in all of the Cr–Cr pairs at 3.36 Å, none of the Cr–Mn pairs at 3.53 Å and all of the Mn–Mn pairs at 7.24 Å", "energy_meV_per_magnetic_atom": 11.2}, {"order": "Cr opposed to Mn (spins opposed in none of the Cr–Cr pairs at 3.36 Å, all of the Cr–Mn pairs at 3.53 Å and none of the Mn–Mn pairs at 7.24 Å)", "energy_meV_per_magnetic_atom": 39}]}, "structure": {"cell": {"a": 6.039, "b": 10.418, "c": 7.238, "beta": 98.15}, "sites": [["Ag", "4g", 0, 0.1524, 0], ["Mn", "2c", 0, 0, 0.5], ["Cr", "4h", 0, 0.3385, 0.5], ["S", "4i", 0.356, 0, 0.6825], ["S", "8j", 0.1337, 0.165, 0.3228]], "relaxed_in": "r²SCAN", "starting_structure": "a calculated one from the Alexandria database"}, "ground_state": {"method": "r²SCAN", "program": "dft", "energy_above_hull_meV_per_atom": 35}, "notes_on_the_results": {"notes": ["By their coarse meshes of k-points, the list's energies can be several meV off.", "Spins are parallel out to 7.05 Å, and opposed in all of the Cr–Cr pairs at 7.24 Å and in all of the Mn–Mn pairs at 7.24 Å. The spins form alternating (001) layers, 7.2 Å apart.", "This is the lowest state found from 15 collinear starts. The list's distances and energies, per Mn or Cr atom, are from rougher runs with fewer k-points, on the structure relaxed from parallel spins. With the full k-points, and relaxed only where that promised a gain, this state lies 1.4 meV per Mn or Cr atom below parallel spins. Relaxing this order promised next to no gain, so its structure is the one to which the parallel start relaxed. The list leaves out further states, from +12.3 up.", "By our own fit to the orders' energies, the couplings compete. So a non-collinear order, which this search leaves out, may be lower.", "Without a U, the gap in r²SCAN of a compound with moments on an open d shell can be several times too narrow."]}}